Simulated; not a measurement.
{"formula": "Zr4TiNi", "space_group": "P4/mcc", "property": "magnetic ground state among collinear orders", "method": {"name": "r²SCAN", "program": "dft", "known_error": "On metals of V to Ni other than oxides and halides in our tests, it told rightly whether a magnet has a net moment or is an antiferromagnet in 82 of 96, made strong magnets' net moments 14% too large on average, and gave moments to 13 of 22 that have no magnetic order. Its competing phases and elements may have used any of our builds. Put on one zero, their energies agreed within 0.13 meV per atom in nine of ten, but about one magnetic run in fifty ended in another state."}, "notes": ["The moments are spins alone, and a site's is that within a sphere whose radius is about 0.4 of its atom's shortest bond.", "The polarisation is averaged over about 0.1 eV.", "Moments that are too large can reverse the polarisation's sign, as they do in iron.", "In our tests r²SCAN made most magnetic metals' net moments too large, a few by over half. A weak moment can be several times too large, and even a large one may not be real."], "caution": "Some of these results are doubtful; see the notes after them.", "structure": {"cell": {"a": 6.573, "c": 5.608}, "sites": [["Zr", "8m", 0.1795, 0.3532, 0], ["Ti", "2a", 0, 0, 0.25], ["Ni", "2c", 0.5, 0.5, 0.25]], "relaxed_in": "r²SCAN", "starting_structure": "a calculated one from the Alexandria database"}, "values": {"magnetic_order": "ferromagnetic", "kind_of_order_is_decided_in_this_method": false, "net_moment_μB_per_formula_unit": 1.05, "magnetisation_T": 0.1, "site_moments_μB": {"Zr": 0.09, "Ti": 0.17, "Ni": 0.18}, "spin_polarisation_at_fermi_level_percent": 22, "list_of_orders": [{"order": "parallel spins", "energy_meV_per_magnetic_atom": 0}, {"order": "no moments", "energy_meV_per_magnetic_atom": 2.8}]}, "ground_state": {"method": "r²SCAN", "program": "dft", "energy_above_hull_meV_per_atom": 121}, "notes_on_the_results": {"notes": ["By their coarse meshes of k-points, the list's energies can be several meV off.", "The magnetic order is undecided, since a rougher run with opposed spins, which are slight within the atomic spheres, ended near or below parallel spins and wasn't followed up. The values are for the lowest of the other states. DFT often gives a metal weak moments that the real one lacks, so this one's may not be real.", "No state is clearly lower than this one, of those found from 19 collinear starts. The list's distances and energies, per Ti or Ni atom, are from rougher runs with fewer k-points, on the structure relaxed from parallel spins. With the full k-points, and relaxed only where that promised a gain, the best other state lies 4.0 meV per Ti or Ni atom higher. One rougher run, whose opposed spins are slight within the atomic spheres, ended 3.2 meV per Ti or Ni atom above parallel spins, and isn't counted among the other states. So parallel spins may lead by less or not at all."]}}